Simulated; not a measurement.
{"formula": "Tm2CdS4", "space_group": "Fd-3m", "property": "infrared spectrum", "method": {"name": "r²SCAN, from the harmonic vibrations at Γ and the Born charges", "program": "our DFT code", "known_error": "In our tests of r²SCAN on 200 measured infrared and Raman lines of 41 crystals, half of the frequencies were within 1.6% and nine in ten within 7%, soft ones worst, but no intensity was compared with a measurement; none of those tests used our PAW files with 4f in the core."}, "notes": ["By symmetry, the optical modes are A1g + Eg + 3T2g, seen in Raman spectra alone; 4T1u, seen in infrared spectra alone; and 2A2u + 2Eu + T1g + 2T2u, seen in neither.", "Only a few kinds of bond are examined in naming a mode's motion, so it may also stretch others.", "The lines are at their harmonic, transverse frequencies. Stability away from Γ wasn't calculated. Intensities are areas, averaged over directions and for a mole of the formula as it's written. A relative one has the largest as 100, and is null where symmetry forbids the line. Only the main shares of the kinetic energy are given.", "The remaining notes are on the crystal's structure and ground state.", "Tm is calculated as trivalent, with its 4f electrons held in the core, so their moment and levels are left out. Its PAW file is pslibrary's, regenerated with an added f projector that was set by agreement with VASP.", "Tm's empty 4f level may really lie below the conduction band, and narrow the gap.", "The gap in r²SCAN is typically 20 to 30% too narrow, by our tests."], "caution": "The crystal's structure or ground state is in some doubt; see the notes after the results.", "structure": {"origin_choice": 2, "cell": {"a": 11.113}, "sites": [["Tm", "16c", 0, 0, 0], ["Cd", "8b", 0.375, 0.375, 0.375], ["S", "32e", 0.2422, 0.2422, 0.2422]], "relaxed_in": "r²SCAN", "starting_structure": "a calculated one from the Materials Project"}, "values": {"infrared_active_lines": 4, "strongest_line_cm-1": 190, "its_intensity_km_per_mol": 1934, "total_intensity_km_per_mol": 2918, "highest_polar_longitudinal_frequency_cm-1": 327, "lines": [{"frequency_cm-1": 50, "symmetry": "T2u", "relative_intensity": null, "raman_active": false, "kinetic_energy": "Tm 87%"}, {"frequency_cm-1": 73, "symmetry": "T1u", "relative_intensity": 1, "raman_active": false, "kinetic_energy": "Cd 46%, Tm 44%"}, {"frequency_cm-1": 86, "symmetry": "Eu", "relative_intensity": null, "raman_active": false, "kinetic_energy": "Tm 95%"}, {"frequency_cm-1": 94, "symmetry": "T2g", "relative_intensity": null, "raman_active": true, "kinetic_energy": "Cd 95%"}, {"frequency_cm-1": 151, "symmetry": "T1u", "relative_intensity": 8, "raman_active": false, "kinetic_energy": "Tm 65%, Cd 32%"}, {"frequency_cm-1": 167, "symmetry": "A2u", "relative_intensity": null, "raman_active": false, "kinetic_energy": "Tm 97%"}, {"frequency_cm-1": 190, "symmetry": "T1u", "relative_intensity": 100, "raman_active": false, "kinetic_energy": "S 76%, Tm 24%", "motion": "stretches Tm–S"}, {"frequency_cm-1": 205, "symmetry": "T2u", "relative_intensity": null, "raman_active": false, "kinetic_energy": "S 87%", "motion": "stretches Tm–S"}, {"frequency_cm-1": 208, "symmetry": "T1g", "relative_intensity": null, "raman_active": false, "kinetic_energy": "S 100%", "motion": "stretches Tm–S"}, {"frequency_cm-1": 214, "symmetry": "Eg", "relative_intensity": null, "raman_active": true, "kinetic_energy": "S 100%", "motion": "stretches Tm–S"}, {"frequency_cm-1": 242, "symmetry": "Eu", "relative_intensity": null, "raman_active": false, "kinetic_energy": "S 95%", "motion": "stretches Tm–S"}, {"frequency_cm-1": 252, "symmetry": "T2g", "relative_intensity": null, "raman_active": true, "kinetic_energy": "S 98%", "motion": "stretches Tm–S"}, {"frequency_cm-1": 278, "symmetry": "T1u", "relative_intensity": 42, "raman_active": false, "kinetic_energy": "S 89%", "motion": "stretches Tm–S and Cd–S"}, {"frequency_cm-1": 298, "symmetry": "T2g", "relative_intensity": null, "raman_active": true, "kinetic_energy": "S 97%", "motion": "stretches Tm–S and Cd–S"}, {"frequency_cm-1": 327, "symmetry": "A2u", "relative_intensity": null, "raman_active": false, "kinetic_energy": "S 97%", "motion": "stretches Tm–S and Cd–S"}, {"frequency_cm-1": 346, "symmetry": "A1g", "relative_intensity": null, "raman_active": true, "kinetic_energy": "S 100%", "motion": "stretches Cd–S and Tm–S"}]}, "ground_state": {"method": "r²SCAN", "program": "our DFT code", "energy_above_hull_meV_per_atom": 0, "magnetic_order_without_4f_moments": "none"}, "notes_on_the_results": {"notes": ["The Born charges, as means over directions and each element's atoms, are 3.67 for Tm, 2.57 for Cd and −2.48 for S. A flat surface's strongest phonon polariton, at which the permittivity is −1, lies at 317 cm⁻¹, and most of its motion is that of lines of higher frequency than the one at 190 cm⁻¹.", "The remaining notes are on the crystal's structure and ground state.", "Learned potentials relaxed some other structures of this formula and put them higher, and DFT didn't calculate them, so one may still be lower."]}, "run_times": {"this_property": ["Our DFT code, r²SCAN DFPT Γ-point phonons, permittivity and Born charges with their ground state (14 atoms, 4×4×4 k-mesh, 6×6×6 k-mesh for the field's response in a reduced basis): 3.4 min on 16 vCPUs (AMD EPYC)."]}}